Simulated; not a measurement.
{"formula": "PtAl3", "space_group": "Cmcm", "property": "plasma frequency and Fermi velocity", "method": {"name": "r²SCAN", "program": "The DFT code and BoltzTraP2 26.3.1", "known_error": "In our tests on 28 metals, its plasma frequencies missed the measured ones by 13% in the median and were mostly too high, most of all in the magnets Fe and FeSn, at 1.7 and 2.6 times the measured."}, "notes": ["BoltzTraP2 interpolated the bands from 276 irreducible k-points. The sums over the Fermi surface are at 300 K, without spin–orbit coupling. The plasma frequency is Drude's, unscreened. All electrons are taken to have one mean free path λ, which isn't calculated. Correlations that make electrons heavier are left out."], "caution": "The crystal's structure or ground state is in some doubt; see the notes after the results.", "structure": {"cell": {"a": 3.801, "b": 8.793, "c": 7.803}, "sites": [["Pt", "4c", 0, 0.2215, 0.25], ["Al", "4c", 0, 0.9335, 0.25], ["Al", "8f", 0, 0.3579, 0.5462]], "relaxed_in": "r²SCAN", "starting_structure": "a calculated one from the Open Quantum Materials Database"}, "values": {"plasma_frequency_eV": 5.35, "rms_fermi_velocity_1e5_m_per_s": 8.13, "resistivity_times_mean_free_path_1e-16_ohm_m2": 15.4, "lowest_plasma_frequency_eV": 4.52, "highest_plasma_frequency_eV": 5.88, "resistivity_times_mean_free_path_along_best_axis_1e-16_ohm_m2": 12.9, "resistivity_times_mean_free_path_along_worst_axis_1e-16_ohm_m2": 19.7}, "ground_state": {"method": "r²SCAN", "program": "dft", "energy_above_hull_meV_per_atom": 57, "magnetic_order": "none"}, "notes_on_the_results": {"notes": ["The plasma frequency is 5.88 eV along a, 5.55 along c and 4.52 along b, with a root mean square of 5.35. On their own k-mesh, these sums have 0.27 states per eV and atom at the Fermi level.", "The resistivity times λ is 12.9 × 10⁻¹⁶ Ω m² along a, 14.9 along c and 19.7 along b, with a harmonic mean of 15.4.", "The remaining notes are on the crystal's structure and ground state.", "Another structure of this formula, one built by analogy with a form of NiAl₃, in space group Pnma, lies 22 meV per atom below the crystal."]}, "run_times": {"this_property": ["r²SCAN single point with band energies (8 atoms, 400 k-points, bands at 118 k-points): 16 s on 4 vCPUs (Intel Xeon).", "r²SCAN single point with band energies, 2 runs (8 atoms, 400 k-points): 7 s (bands at 276 k-points) and 14 s (bands at 320 k-points) on 16 vCPUs (Intel Xeon).", "BoltzTraP2, band interpolation and Boltzmann transport, 2 runs (8 atoms, 4 bands): 9 s (118 irreducible k-points) and 10 s (276 irreducible k-points) on 4 vCPUs (AMD EPYC).", "Together these used 7.9 vCPU-minutes."]}}